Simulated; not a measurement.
{"formula": "Sr2PtN2", "space_group": "I4/mmm", "property": "effective masses", "method": {"name": "r²SCAN without spin–orbit coupling or phonons, as the bare bands' conductivity masses, averaged over each edge's carriers at 300 K", "program": "The DFT code and BoltzTraP2 26.3.1", "known_error": "We have no test on magnets, whose masses depend strongly on the functional."}, "notes": ["A carrier's mass is the harmonic mean over directions.", "The distance to the next band is the least at one k-point, among the states within 0.1 eV of the edge.", "The masses are averaged over magnetic domains.", "Spin–orbit coupling on its heavy atoms can change the masses markedly.", "The moments are held in their order, which a real crystal may have lost at 300 K. Another order, even of nearly the same energy, can halve or double a heavy mass.", "The remaining notes are on the crystal's structure and ground state.", "The ground state's two gaps alone don't show whether spin–orbit coupling has inverted the bands.", "The magnetic orders were compared without spin–orbit coupling, which is strong on Pt, and can change which is lowest.", "r²SCAN can choose the wrong magnetic order, or give one to a crystal that really has none."], "caution": "Some of these results are doubtful; see the notes after them.", "values": {"electron_mass_mₑ": 1.8, "electron_masses_by_direction_mₑ": {"in the ab plane": 4.6, "along c": 0.8}, "electron_density_of_states_mass_mₑ": 2.9, "effective_density_of_conduction_states_at_300_K_per_cm3": 1.3e+20, "distance_to_the_next_conduction_band_of_its_spin_eV": 0.14, "hole_mass_mₑ": 0.71, "hole_masses_by_direction_mₑ": {"in the ab plane": 1.4, "along c": 0.36}, "hole_density_of_states_mass_mₑ": 1.4, "effective_density_of_valence_states_at_300_K_per_cm3": 4.1e+19, "distance_to_the_next_valence_band_of_its_spin_eV": 0.55}, "structure": {"cell": {"a": 3.858, "c": 12.815}, "sites": [["Sr", "4e", 0, 0, 0.3516], ["Pt", "2a", 0, 0, 0], ["N", "4e", 0, 0, 0.1493]], "relaxed_in": "r²SCAN", "starting_structure": "a calculated one from the Materials Project"}, "ground_state": {"method": "r²SCAN", "program": "dft", "energy_above_hull_meV_per_atom": 5, "magnetic_order": "antiferromagnetic"}, "notes_on_the_results": {"notes": ["The gap of these bands, 0.35 eV, is well under HSE06's, 1.25, but HSE06 can overstate the gaps of such compounds, so either may be the nearer.", "The real crystal may be a metal, without these band edges.", "The magnetic cell is twice as large as the crystal's primitive cell. That folds the bands, so the next band can be the same one, brought from another wavevector.", "The remaining notes are on the crystal's structure and ground state.", "Without a U, the gap in r²SCAN of a compound with moments on an open d shell can be several times too narrow."]}, "run_times": {"this_property": ["r²SCAN single point with band energies, 6 runs (10 atoms, 200 k-points, spin-polarised): from 11 s (bands at 58 k-points) to 26 s (bands at 320 k-points) on 16 vCPUs, summing to 1.9 min.", "BoltzTraP2, band interpolation and Boltzmann transport (10 atoms, 8 bands, 768 irreducible k-points): 26 s on 4 vCPUs (AMD EPYC).", "Together these used 32 vCPU-minutes."]}}